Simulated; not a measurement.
{"formula": "BaMgSiS4", "space_group": "P2_1/m", "property": "Seebeck coefficient against doping and temperature", "of": {"carriers": "holes"}, "method": {"name": "Boltzmann equation at a constant relaxation time, on r²SCAN's bands with spin–orbit coupling", "program": "The DFT code and BoltzTraP2 26.3.1", "known_error": "In our only tests with gaps over 1 eV in r²SCAN, on three oxides and TiCoSb, whose gaps reach 2.2 eV, it fell short of all 14 measured coefficients, typically by a third. Our checks add no k-points between the lines that a note describes, so a value can occasionally be off by several times what they show, above all where many bands cross near an edge, as in a supercell."}, "notes": ["Each mass is that of one parabolic band with as many holes and the same conductivity or Seebeck coefficient.", "While one sign of carrier conducts, the coefficient depends on how the relaxation time changes with energy, and not on its length. The second set of values has scattering in proportion to the density of states, which in doped crystals missed measurements by more, nearly always falling short, and sometimes had the wrong sign.", "The highest power factor is sought among the dopings of 10¹⁷ to 10²¹ per cm³ that give the coefficient the carriers' own sign, and leave the Fermi level within 0.5 eV of the gap.", "Doping only moves the Fermi level in the static crystal's bands, which is crude at 10²¹ per cm³. Phonon drag and polarons are left out, and whether the crystal can be so doped or so heated isn't calculated.", "The remaining notes are on the crystal's structure and ground state.", "The gap in r²SCAN is typically 20 to 30% too narrow, by our tests."], "caution": "Some of these results are doubtful; see the notes after them.", "values": {"net_doping_per_cm3": [1e+18, 1e+19, 1e+20, 1e+21], "seebeck_coefficient_microvolt_per_K": {"300 K": [611, 414, 224, 62], "600 K": [686, 488, 291, 97], "900 K": [716, 518, 319, 118]}, "seebeck_coefficient_with_scattering_by_density_of_states_microvolt_per_K": {"300 K": [549, 353, 173, 83], "600 K": [672, 475, 284, 123], "900 K": [726, 528, 332, 144]}, "seebeck_coefficient_by_axis_microvolt_per_K": {"best conducting": {"300 K": [616, 419, 229, 65], "600 K": [691, 493, 295, 100], "900 K": [720, 521, 323, 120]}, "second": {"300 K": [578, 380, 187, -26], "600 K": [624, 426, 225, -4], "900 K": [643, 444, 243, 18]}, "third": {"300 K": [540, 341, 145, -38], "600 K": [596, 397, 197, -16], "900 K": [626, 427, 227, 20]}}, "conductivity_over_relaxation_time_1e18_per_ohm_m_s": {"300 K": [0.023, 0.23, 2.2, 18], "600 K": [0.02, 0.2, 2.0, 17], "900 K": [0.018, 0.18, 1.8, 17]}, "conductivity_over_relaxation_time_by_axis_1e18_per_ohm_m_s": {"best conducting": {"300 K": [0.062, 0.62, 6.0, 53], "600 K": [0.056, 0.56, 5.5, 51], "900 K": [0.053, 0.53, 5.2, 49]}, "second": {"300 K": [0.0042, 0.041, 0.38, 1.4], "600 K": [0.0025, 0.024, 0.23, 1.0], "900 K": [0.0016, 0.016, 0.15, 0.77]}, "third": {"300 K": [0.0025, 0.025, 0.2, 0.39], "600 K": [0.0011, 0.011, 0.099, 0.32], "900 K": [0.00068, 0.0067, 0.062, 0.26]}}, "fermi_level_below_the_valence_band_top_eV": {"300 K": [-0.12, -0.06, 0.01, 0.13], "600 K": [-0.29, -0.17, -0.05, 0.13], "900 K": [-0.48, -0.3, -0.12, 0.11]}, "conductivity_mass_in_electron_masses": {"300 K": [1.2, 1.2, 1.3, 1.5], "600 K": [1.4, 1.4, 1.4, 1.6], "900 K": [1.5, 1.5, 1.6, 1.7]}, "seebeck_mass_in_electron_masses": {"300 K": [2.5, 2.5, 2.5, 2.1], "600 K": [2.2, 2.2, 2.2, 1.7], "900 K": [1.9, 1.9, 1.8, 1.5]}, "highest_power_factor_over_relaxation_time_1e10_W_per_m_K2_s": {"300 K": 13, "600 K": 23, "900 K": 28}, "doping_at_that_power_factor_per_cm3": {"300 K": 3e+20, "600 K": 4e+20, "900 K": 5e+20}, "seebeck_coefficient_at_that_power_factor_microvolt_per_K": {"300 K": 153, "600 K": 175, "900 K": 183}, "gap_of_these_bands_eV": 2.98}, "structure": {"cell": {"a": 6.072, "b": 6.831, "c": 8.38, "beta": 106.27}, "sites": [["Ba", "2e", 0.2471, 0.25, 0.067], ["Mg", "2e", 0.1663, 0.25, 0.5163], ["Si", "2e", 0.7777, 0.25, 0.684], ["S", "2e", 0.5357, 0.25, 0.4515], ["S", "2e", 0.6594, 0.25, 0.8971], ["S", "4f", 0.0191, 0.0123, 0.7105]], "relaxed_in": "r²SCAN", "starting_structure": "a calculated one from the Alexandria database"}, "ground_state": {"method": "r²SCAN", "program": "dft", "energy_above_hull_meV_per_atom": 78, "magnetic_order": "none"}, "notes_on_the_results": {"notes": ["The bands have a gap of 2.98 eV, against a gap of 2.98 eV without spin–orbit coupling.", "Within 0.3 eV of their top, the valence bands have maxima at Γ (one valley).", "The sums count the calculated bands' states within 1.2 eV of the band edges, with BoltzTraP2's limit on the Fermi function's argument (fd._FD_XMAX) set to 60. For the second set, our script finds the mean squared velocity at each energy in bins of 0.005 meV, on up to eight randomly shifted k-meshes.", "BoltzTraP2 interpolated the bands from 607 k-points that symmetry leaves distinct, and misses further points near the edges by about 1 meV. The crystal's lattice planes lie up to 8.0 Å apart, so each k-point near a band edge was put on a line of 16 across the zone, at right angles to those planes. As a check, the sums were repeated with lines of half as many, and with a Fourier series that is smoother from one line to the next, each time with other random shifts. That changes the given tables of Seebeck coefficients and conductivities by 1% or less, with a coefficient's size taken as at least 86 μV/K and at most 500.", "The values without an axis are for grains of all orientations side by side. In so low a symmetry the axes are the conductivity's principal ones, which are found anew at each doping and temperature. It can conduct under 5% as well along the second and along the third as it does at best, so the coefficient there is of little use."]}, "run_times": {"this_property": ["r²SCAN+SOC single point with band energies, 3 runs (14 atoms, 30 k-points): from 25 s (bands at 42 k-points) to 1.8 min (bands at 203 k-points) on 16 vCPUs (Intel Xeon), summing to 2.7 min.", "r²SCAN+SOC single point with band energies, 2 runs (14 atoms, 30 k-points): 2.4 min (bands at 184 k-points) and 4.0 min (bands at 183 k-points) on 16 vCPUs (Intel Xeon).", "BoltzTraP2, band interpolation and Boltzmann transport, 3 runs (14 atoms, 13 bands): from 28 s to 33 s (both of those: 607 irreducible k-points) on 4 vCPUs (Intel Xeon), summing to 93 s.", "BoltzTraP2, band interpolation and search for valleys (14 atoms, 13 bands, 246 irreducible k-points): 4 s on 4 vCPUs (Intel Xeon).", "Together these used 2.5 vCPU-hours."]}}